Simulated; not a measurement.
{"material": "amorphous Ga₀.₇Sc₀.₃O₁.₅ on GaN", "family": "amorphous insulators on GaN and silicon carbide", "design": {"channel": "GaN", "host": "Ga", "guest": "Sc", "share": 0.3, "nitrogen": 0}, "what": "one periodic stack of amorphous Ga₀.₇Sc₀.₃O₁.₅ and GaN(0001), with two interfaces", "formula": "Ga155Sc15H18N120O84", "method": "Quenched from the melt with the learned potential PET-MAD, and partly relaxed in r²SCAN with the channel's inner planes held. The barriers use this stack's line-up, HSE06 edges for the channel, and dielectric-dependent PBE0 edges for the vibrating glass. The channel is two mirrored halves, whose backs are capped with hydrogen and face each other across a gap.", "check_against_measurements": {"summary": "Barriers for holes were compared with 18 photoemission values from three groups, mostly of simple oxides on GaN. A change of insulator within one group's values was 0.63 eV off, against 1.03 eV for predicting no change, but among the metal oxides alone it was hardly better than predicting no change. Barriers for electrons failed the same check (1.6 eV off, no better than no change), and oxynitrides, the interface's own dipole and the other properties are unchecked.", "properties": {"barrier for holes": {"bar": "missed, with an error in a change of 0.63 eV, where 0.5 was allowed and predicting no change gives 1.03", "least_change_taken_as_resolved": "0.65 eV"}}, "failed": {"barrier for electrons": "an error in a change of 1.63 eV, against a bar of 0.50 and 1.60 for predicting no change"}}, "known_limit": "Against 12 measured cases on GaN and SiC, ten of this method's conduction edges were within about 0.8 eV, as often high as low. MgO's was about 3 eV too low, and that of an oxide of Al and Ti 1.5 eV too high. So a change in the barrier for electrons between insulators was no better than predicting none.", "caveats": ["By our own rule, a cell is partly crystallised if its cations' strongest Bragg peak is over half a perfect crystal's. Glassy ones have 0.15 to 0.4 of it, and some lie between.", "The hybrid's gaps of these glasses can miss those of real films by about 2 eV either way. Silica's is 9.9 eV against a measured 8.9 (Afanas'ev and Stesmans, 2000), and MgO's barriers on GaN are 2.3 eV for holes and 0.1 for electrons, against a measured 1.2 and 2.8 (Supardan and colleagues, 2019)."], "against_photoemission": "This very pair wasn't compared. In the check's Ga₂O₃ on GaN, the insulator's conduction edge over the channel's valence edge is 0.38 eV below one group's measured value, and the barrier for holes is within 0.1 eV of one group's measured value. This design may miss by another amount.", "quench_ps": 13.8, "partly_crystallised": false, "strongest_bragg_peak_of_the_cations": 0.214, "barriers_ev": {"electrons": 1.116, "holes": 0.87}, "r2scan_gap_at_one_k_point_ev": 2.153, "largest_force_left_ev_angstrom": 0.119, "structure_from_learned_potential": {"lattice_angstrom": [[9.567, 5.524, 0.0], [-9.567, 5.524, 0.0], [0.0, 0.0, 46.424]], "sites_fractional": [["Ga", 0.0059, 0.5046, 0.6046], ["Ga", 0.1695, 0.8344, 0.6088], ["Ga", 0.0057, 0.0016, 0.6036], ["Ga", 0.1738, 0.3386, 0.6033], ["Ga", 0.3381, 0.6761, 0.6033], ["Ga", 0.3387, 0.1686, 0.6051], ["Ga", 0.5053, 0.5027, 0.6035], ["Ga", 0.6702, 0.8313, 0.6042], ["Ga", 0.5055, 0.0001, 0.6053], ["Ga", 0.6711, 0.3328, 0.6036], ["Ga", 0.8342, 0.6629, 0.6027], ["Ga", 0.8409, 0.168, 0.6014], ["N", 0.1685, 0.6714, 0.5907], ["N", 0.3365, 0.9975, 0.5921], ["N", 0.1717, 0.1696, 0.5903], ["N", 0.338, 0.5066, 0.5906], ["N", 0.5083, 0.838, 0.59], ["N", 0.5058, 0.3354, 0.5905], ["N", 0.6714, 0.6679, 0.5895], ["N", 0.8372, 0.9983, 0.5903], ["N", 0.6705, 0.1658, 0.5904], ["N", 0.8373, 0.4986, 0.5899], ["N", 0.0033, 0.8328, 0.5918], ["N", 0.0062, 0.3383, 0.5902], ["Ga", 0.1666, 0.668, 0.5488], ["Ga", 0.3332, 0.9987, 0.5496], ["Ga", 0.1676, 0.1671, 0.5484], ["Ga", 0.334, 0.5012, 0.5484], ["Ga", 0.5013, 0.8344, 0.5483], ["Ga", 0.5006, 0.3334, 0.5485], ["Ga", 0.6672, 0.6669, 0.548], ["Ga", 0.8335, 0.9988, 0.5482], ["Ga", 0.6662, 0.166, 0.5483], ["Ga", 0.8339, 0.4995, 0.5482], ["Ga", 0.0013, 0.8332, 0.5491], ["Ga", 0.0013, 0.3349, 0.5482], ["N", 0.0, 0.5, 0.5346], ["N", 0.1667, 0.8333, 0.5346], ["N", 0.0, 0.0, 0.5346], ["N", 0.1667, 0.3333, 0.5346], ["N", 0.3333, 0.6667, 0.5346], ["N", 0.3333, 0.1667, 0.5346], ["N", 0.5, 0.5, 0.5346], ["N", 0.6667, 0.8333, 0.5346], ["N", 0.5, 0.0, 0.5346], ["N", 0.6667, 0.3333, 0.5346], ["N", 0.8333, 0.6667, 0.5346], ["N", 0.8333, 0.1667, 0.5346], ["Ga", 0.0, 0.5, 0.4925], ["Ga", 0.1667, 0.8333, 0.4925], ["Ga", 0.0, 0.0, 0.4925], ["Ga", 0.1667, 0.3333, 0.4925], ["Ga", 0.3333, 0.6667, 0.4925], ["Ga", 0.3333, 0.1667, 0.4925], ["Ga", 0.5, 0.5, 0.4925], ["Ga", 0.6667, 0.8333, 0.4925], ["Ga", 0.5, 0.0, 0.4925], ["Ga", 0.6667, 0.3333, 0.4925], ["Ga", 0.8333, 0.6667, 0.4925], ["Ga", 0.8333, 0.1667, 0.4925], ["N", 0.1667, 0.6667, 0.4787], ["N", 0.3333, 1.0, 0.4787], ["N", 0.1667, 0.1667, 0.4787], ["N", 0.3333, 0.5, 0.4787], ["N", 0.5, 0.8333, 0.4787], ["N", 0.5, 0.3333, 0.4787], ["N", 0.6667, 0.6667, 0.4787], ["N", 0.8333, 1.0, 0.4787], ["N", 0.6667, 0.1667, 0.4787], ["N", 0.8333, 0.5, 0.4787], ["N", 0.0, 0.8333, 0.4787], ["N", 1.0, 0.3333, 0.4787], ["Ga", 0.1667, 0.6667, 0.4365], ["Ga", 0.3333, 1.0, 0.4365], ["Ga", 0.1667, 0.1667, 0.4365], ["Ga", 0.3333, 0.5, 0.4365], ["Ga", 0.5, 0.8333, 0.4365], ["Ga", 0.5, 0.3333, 0.4365], ["Ga", 0.6667, 0.6667, 0.4365], ["Ga", 0.8333, 1.0, 0.4365], ["Ga", 0.6667, 0.1667, 0.4365], ["Ga", 0.8333, 0.5, 0.4365], ["Ga", 0.0, 0.8333, 0.4365], ["Ga", 1.0, 0.3333, 0.4365], ["N", 0.0, 0.5, 0.4228], ["N", 0.1667, 0.8333, 0.4228], ["N", 0.0, 0.0, 0.4228], ["N", 0.1667, 0.3333, 0.4228], ["N", 0.3333, 0.6667, 0.4228], ["N", 0.3333, 0.1667, 0.4228], ["N", 0.5, 0.5, 0.4228], ["N", 0.6667, 0.8333, 0.4228], ["N", 0.5, 0.0, 0.4228], ["N", 0.6667, 0.3333, 0.4228], ["N", 0.8333, 0.6667, 0.4228], ["N", 0.8333, 0.1667, 0.4228], ["Ga", 0.0, 0.5, 0.3806], ["Ga", 0.1667, 0.8333, 0.3806], ["Ga", 0.0, 0.0, 0.3806], ["Ga", 0.1667, 0.3333, 0.3806], ["Ga", 0.3333, 0.6667, 0.3806], ["Ga", 0.3333, 0.1667, 0.3806], ["Ga", 0.5, 0.5, 0.3806], ["Ga", 0.6667, 0.8333, 0.3806], ["Ga", 0.5, 0.0, 0.3806], ["Ga", 0.6667, 0.3333, 0.3806], ["Ga", 0.8333, 0.6667, 0.3806], ["Ga", 0.8333, 0.1667, 0.3806], ["N", 0.1667, 0.6667, 0.3668], ["N", 0.3333, 1.0, 0.3668], ["N", 0.1667, 0.1667, 0.3668], ["N", 0.3333, 0.5, 0.3668], ["N", 0.5, 0.8333, 0.3668], ["N", 0.5, 0.3333, 0.3668], ["N", 0.6667, 0.6667, 0.3668], ["N", 0.8333, 1.0, 0.3668], ["N", 0.6667, 0.1667, 0.3668], ["N", 0.8333, 0.5, 0.3668], ["N", 0.0, 0.8333, 0.3668], ["N", 1.0, 0.3333, 0.3668], ["H", 0.3333, 1.0, 0.3448], ["H", 0.1667, 0.1667, 0.3448], ["H", 0.3333, 0.5, 0.3448], ["H", 0.5, 0.8333, 0.3448], ["H", 0.6667, 0.6667, 0.3448], ["H", 0.6667, 0.1667, 0.3448], ["H", 0.8333, 0.5, 0.3448], ["H", 0.0, 0.8333, 0.3448], ["H", 1.0, 0.3333, 0.3448], ["Ga", 0.9984, 0.4964, 0.0007], ["Ga", 0.1655, 0.8332, 0.9965], ["Ga", 0.9986, 0.9949, 0.0006], ["Ga", 0.1689, 0.336, 0.0017], ["Ga", 0.3351, 0.6674, 0.0022], ["Ga", 0.3297, 0.1672, 0.0006], ["Ga", 0.5004, 0.5013, 0.9999], ["Ga", 0.6667, 0.8281, 0.0001], ["Ga", 0.4963, 0.9935, 0.0001], ["Ga", 0.6639, 0.3282, 0.0029], ["Ga", 0.8304, 0.6565, 0.0001], ["Ga", 0.8338, 0.1633, 0.0019], ["N", 0.1641, 0.6668, 0.0128], ["N", 0.3299, 0.9982, 0.0132], ["N", 0.1633, 0.1651, 0.0137], ["N", 0.3349, 0.5002, 0.0151], ["N", 0.5038, 0.8337, 0.0145], ["N", 0.498, 0.3333, 0.0141], ["N", 0.6685, 0.6637, 0.0142], ["N", 0.833, 0.9961, 0.0143], ["N", 0.6645, 0.1599, 0.0141], ["N", 0.8325, 0.4938, 0.0149], ["N", 0.9982, 0.8267, 0.0126], ["N", 0.9997, 0.3317, 0.0146], ["Ga", 0.1661, 0.6674, 0.0554], ["Ga", 0.3324, 0.9992, 0.0554], ["Ga", 0.1662, 0.1664, 0.056], ["Ga", 0.3341, 0.5002, 0.0565], ["Ga", 0.5013, 0.834, 0.0563], ["Ga", 0.4994, 0.3338, 0.0561], ["Ga", 0.667, 0.6663, 0.056], ["Ga", 0.8332, 0.999, 0.0561], ["Ga", 0.6662, 0.1651, 0.0563], ["Ga", 0.8336, 0.4997, 0.0565], ["Ga", 0.0003, 0.8321, 0.0553], ["Ga", 0.0001, 0.3334, 0.0564], ["N", 0.0, 0.5, 0.0697], ["N", 0.1667, 0.8333, 0.0697], ["N", 0.0, 0.0, 0.0697], ["N", 0.1667, 0.3333, 0.0697], ["N", 0.3333, 0.6667, 0.0697], ["N", 0.3333, 0.1667, 0.0697], ["N", 0.5, 0.5, 0.0697], ["N", 0.6667, 0.8333, 0.0697], ["N", 0.5, 0.0, 0.0697], ["N", 0.6667, 0.3333, 0.0697], ["N", 0.8333, 0.6667, 0.0697], ["N", 0.8333, 0.1667, 0.0697], ["Ga", 0.0, 0.5, 0.1119], ["Ga", 0.1667, 0.8333, 0.1119], ["Ga", 0.0, 0.0, 0.1119], ["Ga", 0.1667, 0.3333, 0.1119], ["Ga", 0.3333, 0.6667, 0.1119], ["Ga", 0.3333, 0.1667, 0.1119], ["Ga", 0.5, 0.5, 0.1119], ["Ga", 0.6667, 0.8333, 0.1119], ["Ga", 0.5, 0.0, 0.1119], ["Ga", 0.6667, 0.3333, 0.1119], ["Ga", 0.8333, 0.6667, 0.1119], ["Ga", 0.8333, 0.1667, 0.1119], ["N", 0.1667, 0.6667, 0.1257], ["N", 0.3333, 1.0, 0.1257], ["N", 0.1667, 0.1667, 0.1257], ["N", 0.3333, 0.5, 0.1257], ["N", 0.5, 0.8333, 0.1257], ["N", 0.5, 0.3333, 0.1257], ["N", 0.6667, 0.6667, 0.1257], ["N", 0.8333, 1.0, 0.1257], ["N", 0.6667, 0.1667, 0.1257], ["N", 0.8333, 0.5, 0.1257], ["N", 0.0, 0.8333, 0.1257], ["N", 1.0, 0.3333, 0.1257], ["Ga", 0.1667, 0.6667, 0.1678], ["Ga", 0.3333, 1.0, 0.1678], ["Ga", 0.1667, 0.1667, 0.1678], ["Ga", 0.3333, 0.5, 0.1678], ["Ga", 0.5, 0.8333, 0.1678], ["Ga", 0.5, 0.3333, 0.1678], ["Ga", 0.6667, 0.6667, 0.1678], ["Ga", 0.8333, 1.0, 0.1678], ["Ga", 0.6667, 0.1667, 0.1678], ["Ga", 0.8333, 0.5, 0.1678], ["Ga", 0.0, 0.8333, 0.1678], ["Ga", 1.0, 0.3333, 0.1678], ["N", 0.0, 0.5, 0.1816], ["N", 0.1667, 0.8333, 0.1816], ["N", 0.0, 0.0, 0.1816], ["N", 0.1667, 0.3333, 0.1816], ["N", 0.3333, 0.6667, 0.1816], ["N", 0.3333, 0.1667, 0.1816], ["N", 0.5, 0.5, 0.1816], ["N", 0.6667, 0.8333, 0.1816], ["N", 0.5, 0.0, 0.1816], ["N", 0.6667, 0.3333, 0.1816], ["N", 0.8333, 0.6667, 0.1816], ["N", 0.8333, 0.1667, 0.1816], ["Ga", 0.0, 0.5, 0.2238], ["Ga", 0.1667, 0.8333, 0.2238], ["Ga", 0.0, 0.0, 0.2238], ["Ga", 0.1667, 0.3333, 0.2238], ["Ga", 0.3333, 0.6667, 0.2238], ["Ga", 0.3333, 0.1667, 0.2238], ["Ga", 0.5, 0.5, 0.2238], ["Ga", 0.6667, 0.8333, 0.2238], ["Ga", 0.5, 0.0, 0.2238], ["Ga", 0.6667, 0.3333, 0.2238], ["Ga", 0.8333, 0.6667, 0.2238], ["Ga", 0.8333, 0.1667, 0.2238], ["N", 0.1667, 0.6667, 0.2376], ["N", 0.3333, 1.0, 0.2376], ["N", 0.1667, 0.1667, 0.2376], ["N", 0.3333, 0.5, 0.2376], ["N", 0.5, 0.8333, 0.2376], ["N", 0.5, 0.3333, 0.2376], ["N", 0.6667, 0.6667, 0.2376], ["N", 0.8333, 1.0, 0.2376], ["N", 0.6667, 0.1667, 0.2376], ["N", 0.8333, 0.5, 0.2376], ["N", 0.0, 0.8333, 0.2376], ["N", 1.0, 0.3333, 0.2376], ["H", 0.3333, 1.0, 0.2595], ["H", 0.1667, 0.1667, 0.2595], ["H", 0.3333, 0.5, 0.2595], ["H", 0.5, 0.8333, 0.2595], ["H", 0.6667, 0.6667, 0.2595], ["H", 0.6667, 0.1667, 0.2595], ["H", 0.8333, 0.5, 0.2595], ["H", 0.0, 0.8333, 0.2595], ["H", 1.0, 0.3333, 0.2595], ["Sc", 0.3507, 0.4602, 0.6693], ["O", 0.6355, 0.8575, 0.8497], ["Ga", 0.4491, 0.7367, 0.8373], ["O", 0.6954, 0.7262, 0.7418], ["Sc", 0.9051, 0.3504, 0.875], ["Ga", 0.8423, 0.4951, 0.6605], ["O", 0.5464, 0.0119, 0.6462], ["O", 0.8598, 0.1685, 0.6416], ["O", 0.3336, 0.3978, 0.9124], ["O", 0.5101, 0.5193, 0.6425], ["O", 0.7646, 0.4897, 0.8015], ["O", 0.2287, 0.8391, 0.8983], ["O", 0.3482, 0.9636, 0.763], ["Sc", 0.1818, 0.6388, 0.6744], ["O", 0.3221, 0.3244, 0.6999], ["O", 0.1814, 0.0231, 0.6963], ["Ga", 0.0684, 0.9058, 0.9333], ["O", 0.6009, 0.1438, 0.7447], ["O", 0.7164, 0.6593, 0.8584], ["Ga", 0.7048, 0.3164, 0.7219], ["O", 0.9011, 0.7803, 0.9149], ["Ga", 0.4942, 0.1567, 0.9482], ["O", 0.1317, 0.5634, 0.7634], ["Ga", 0.6237, 0.0203, 0.7179], ["O", 0.6181, 0.8749, 0.6966], ["Ga", 0.8326, 0.1325, 0.8215], ["O", 0.3543, 0.1716, 0.6432], ["O", 0.0117, 0.5331, 0.6445], ["Sc", 0.6115, 0.3219, 0.8842], ["O", 0.3527, 0.6859, 0.9635], ["O", 0.8654, 0.1597, 0.962], ["O", 0.0221, 0.3004, 0.908], ["Sc", 0.9992, 0.5726, 0.7305], ["O", 0.8142, 0.9982, 0.9073], ["O", 0.5054, 0.9283, 0.9013], ["O", 0.3992, 0.5583, 0.8534], ["O", 0.1382, 0.0726, 0.9108], ["O", 0.9857, 0.6741, 0.8602], ["O", 0.0186, 0.2326, 0.752], ["O", 0.7586, 0.1886, 0.6976], ["O", 0.8742, 0.7955, 0.6864], ["O", 0.2259, 0.4384, 0.7972], ["O", 0.6555, 0.0779, 0.8092], ["Ga", 0.007, 0.3271, 0.9458], ["Ga", 0.8384, 0.9919, 0.9459], ["O", 0.7959, 0.3727, 0.9085], ["O", 0.2887, 0.2544, 0.815], ["Ga", 0.1509, 0.6931, 0.8695], ["O", 0.4385, 0.9654, 0.7002], ["O", 0.8027, 0.624, 0.6424], ["Ga", 0.3062, 0.2234, 0.9223], ["O", 0.3421, 0.1799, 0.9608], ["Sc", 0.7239, 0.3019, 0.8098], ["Ga", 0.2022, 0.4414, 0.8906], ["Ga", 0.8723, 0.7971, 0.7263], ["O", 0.1681, 0.2944, 0.8647], ["Ga", 0.8826, 0.0371, 0.7628], ["Sc", 0.6817, 0.6535, 0.9353], ["O", 0.1674, 0.8411, 0.9558], ["Ga", 0.7095, 0.1695, 0.6588], ["O", 0.5728, 0.571, 0.6943], ["Ga", 0.3907, 0.9546, 0.8752], ["O", 0.9185, 0.3126, 0.806], ["O", 0.6284, 0.4922, 0.9069], ["O", 0.9791, 0.9758, 0.7413], ["O", 0.8221, 0.483, 0.699], ["Ga", 0.5051, 0.8236, 0.6638], ["Ga", 0.344, 0.5282, 0.9435], ["Sc", 0.9999, 0.1094, 0.8816], ["Ga", 0.5077, 0.3931, 0.7096], ["O", 0.1726, 0.3404, 0.6437], ["O", 0.5253, 0.4945, 0.7952], ["Ga", 0.8982, 0.7573, 0.8753], ["O", 0.602, 0.3962, 0.7435], ["O", 0.3402, 0.7325, 0.6409], ["Ga", 0.6632, 0.5459, 0.8244], ["Ga", 0.2662, 0.389, 0.8332], ["O", 0.7039, 0.9863, 0.7523], ["Ga", 0.4204, 0.2255, 0.8313], ["O", 0.5307, 0.3987, 0.8524], ["O", 0.104, 0.5081, 0.8674], ["O", 0.6967, 0.8289, 0.9607], ["O", 0.803, 0.6016, 0.9612], ["O", 0.4386, 0.7569, 0.7988], ["Sc", 0.7134, 0.5892, 0.7685], ["Ga", 0.9588, 0.2943, 0.7153], ["Sc", 0.1538, 0.1555, 0.7229], ["O", 0.1541, 0.8415, 0.649], ["Ga", 0.0496, 0.9032, 0.6691], ["O", 0.1598, 0.7395, 0.7093], ["O", 0.5141, 0.2135, 0.8001], ["Ga", 0.6402, 0.8834, 0.8903], ["O", 0.7565, 0.7232, 0.8039], ["O", 0.0149, 0.1808, 0.6966], ["O", 0.1786, 0.3731, 0.9623], ["O", 0.4748, 0.9904, 0.96], ["O", 0.3688, 0.6378, 0.6865], ["O", 0.8765, 0.3627, 0.743], ["Sc", 0.3729, 0.0857, 0.6768], ["Ga", 0.0191, 0.1785, 0.6578], ["Sc", 0.4467, 0.1734, 0.7606], ["O", 0.7121, 0.3253, 0.643], ["O", 0.5376, 0.2522, 0.6962], ["O", 0.6514, 0.8045, 0.6442], ["O", 0.3865, 0.528, 0.7501], ["O", 0.3, 0.2292, 0.7548], ["O", 0.0712, 0.4685, 0.6995], ["Ga", 0.5432, 0.5547, 0.8792], ["O", 0.9049, 0.6713, 0.7464], ["Ga", 0.806, 0.4516, 0.9434], ["O", 0.8814, 0.0165, 0.8033], ["Sc", 0.3336, 0.8056, 0.9324], ["Sc", 0.5201, 0.6921, 0.7224], ["Ga", 0.7948, 0.8574, 0.8293], ["Sc", 0.5353, 0.9562, 0.7778], ["Ga", 0.0437, 0.3809, 0.7767], ["O", 0.5005, 0.5329, 0.9608], ["O", 0.4552, 0.1915, 0.9124], ["O", 0.9657, 0.4595, 0.9606], ["O", 0.2729, 0.5982, 0.9147], ["Ga", 0.3151, 0.8615, 0.7294], ["O", 0.0128, 0.0172, 0.6439], ["O", 0.6555, 0.305, 0.9631], ["Ga", 0.3206, 0.6282, 0.7709], ["O", 0.9927, 0.9834, 0.9605], ["O", 0.5774, 0.7045, 0.9046], ["O", 0.3289, 0.7962, 0.8511], ["Ga", 0.3565, 0.3866, 0.7776], ["O", 0.7386, 0.3204, 0.8526], ["O", 0.4197, 0.7843, 0.7446], ["O", 0.9313, 0.9273, 0.8583], ["O", 0.438, 0.1218, 0.8599], ["Ga", 0.6878, 0.673, 0.6631], ["O", 0.8753, 0.1627, 0.8594]]}, "structure_after_r2scan": {"lattice_angstrom": [[9.567, 5.524, 0.0], [-9.567, 5.524, 0.0], [0.0, 0.0, 46.424]], "sites_fractional": [["Ga", 0.003, 0.5033, 0.6047], ["Ga", 0.1655, 0.8323, 0.6089], ["Ga", 0.0039, 0.0018, 0.6038], ["Ga", 0.1722, 0.3381, 0.6033], ["Ga", 0.3351, 0.6758, 0.6031], ["Ga", 0.3365, 0.1663, 0.6048], ["Ga", 0.5023, 0.5017, 0.6037], ["Ga", 0.6675, 0.8309, 0.6041], ["Ga", 0.5035, 0.9998, 0.6051], ["Ga", 0.6697, 0.3328, 0.6036], ["Ga", 0.832, 0.6628, 0.603], ["Ga", 0.8382, 0.1677, 0.6018], ["N", 0.1653, 0.6701, 0.5905], ["N", 0.3338, 0.9954, 0.592], ["N", 0.1702, 0.1692, 0.5903], ["N", 0.3359, 0.5064, 0.5905], ["N", 0.506, 0.8372, 0.5898], ["N", 0.5038, 0.3346, 0.5906], ["N", 0.6689, 0.6673, 0.5896], ["N", 0.8352, 0.9983, 0.5905], ["N", 0.669, 0.1661, 0.5902], ["N", 0.8354, 0.4988, 0.5899], ["N", 0.0007, 0.833, 0.5917], ["N", 0.0042, 0.3373, 0.5903], ["Ga", 0.1661, 0.6678, 0.5489], ["Ga", 0.3328, 0.9982, 0.5496], ["Ga", 0.1674, 0.1671, 0.5485], ["Ga", 0.3337, 0.5012, 0.5485], ["Ga", 0.5011, 0.8343, 0.5483], ["Ga", 0.5004, 0.3334, 0.5487], ["Ga", 0.6669, 0.6669, 0.5481], ["Ga", 0.8334, 0.999, 0.5484], ["Ga", 0.6661, 0.1662, 0.5483], ["Ga", 0.8338, 0.4997, 0.5483], ["Ga", 0.001, 0.8333, 0.5492], ["Ga", 0.0011, 0.3349, 0.5483], ["N", 0.0, 0.5, 0.5346], ["N", 0.1667, 0.8333, 0.5346], ["N", 0.0, 0.0, 0.5346], ["N", 0.1667, 0.3333, 0.5346], ["N", 0.3333, 0.6667, 0.5346], ["N", 0.3333, 0.1667, 0.5346], ["N", 0.5, 0.5, 0.5346], ["N", 0.6667, 0.8333, 0.5346], ["N", 0.5, 0.0, 0.5346], ["N", 0.6667, 0.3333, 0.5346], ["N", 0.8333, 0.6667, 0.5346], ["N", 0.8333, 0.1667, 0.5346], ["Ga", 0.0, 0.5, 0.4925], ["Ga", 0.1667, 0.8333, 0.4925], ["Ga", 0.0, 0.0, 0.4925], ["Ga", 0.1667, 0.3333, 0.4925], ["Ga", 0.3333, 0.6667, 0.4925], ["Ga", 0.3333, 0.1667, 0.4925], ["Ga", 0.5, 0.5, 0.4925], ["Ga", 0.6667, 0.8333, 0.4925], ["Ga", 0.5, 0.0, 0.4925], ["Ga", 0.6667, 0.3333, 0.4925], ["Ga", 0.8333, 0.6667, 0.4925], ["Ga", 0.8333, 0.1667, 0.4925], ["N", 0.1667, 0.6667, 0.4787], ["N", 0.3333, 1.0, 0.4787], ["N", 0.1667, 0.1667, 0.4787], ["N", 0.3333, 0.5, 0.4787], ["N", 0.5, 0.8333, 0.4787], ["N", 0.5, 0.3333, 0.4787], ["N", 0.6667, 0.6667, 0.4787], ["N", 0.8333, 1.0, 0.4787], ["N", 0.6667, 0.1667, 0.4787], ["N", 0.8333, 0.5, 0.4787], ["N", 0.0, 0.8333, 0.4787], ["N", 1.0, 0.3333, 0.4787], ["Ga", 0.1667, 0.6667, 0.4365], ["Ga", 0.3333, 1.0, 0.4365], ["Ga", 0.1667, 0.1667, 0.4365], ["Ga", 0.3333, 0.5, 0.4365], ["Ga", 0.5, 0.8333, 0.4365], ["Ga", 0.5, 0.3333, 0.4365], ["Ga", 0.6667, 0.6667, 0.4365], ["Ga", 0.8333, 1.0, 0.4365], ["Ga", 0.6667, 0.1667, 0.4365], ["Ga", 0.8333, 0.5, 0.4365], ["Ga", 0.0, 0.8333, 0.4365], ["Ga", 1.0, 0.3333, 0.4365], ["N", 0.0, 0.5, 0.4228], ["N", 0.1667, 0.8333, 0.4228], ["N", 0.0, 0.0, 0.4228], ["N", 0.1667, 0.3333, 0.4228], ["N", 0.3333, 0.6667, 0.4228], ["N", 0.3333, 0.1667, 0.4228], ["N", 0.5, 0.5, 0.4228], ["N", 0.6667, 0.8333, 0.4228], ["N", 0.5, 0.0, 0.4228], ["N", 0.6667, 0.3333, 0.4228], ["N", 0.8333, 0.6667, 0.4228], ["N", 0.8333, 0.1667, 0.4228], ["Ga", 0.0, 0.5, 0.3806], ["Ga", 0.1667, 0.8333, 0.3806], ["Ga", 0.0, 0.0, 0.3806], ["Ga", 0.1667, 0.3333, 0.3806], ["Ga", 0.3333, 0.6667, 0.3806], ["Ga", 0.3333, 0.1667, 0.3806], ["Ga", 0.5, 0.5, 0.3806], ["Ga", 0.6667, 0.8333, 0.3806], ["Ga", 0.5, 0.0, 0.3806], ["Ga", 0.6667, 0.3333, 0.3806], ["Ga", 0.8333, 0.6667, 0.3806], ["Ga", 0.8333, 0.1667, 0.3806], ["N", 0.1667, 0.6667, 0.3668], ["N", 0.3333, 1.0, 0.3668], ["N", 0.1667, 0.1667, 0.3668], ["N", 0.3333, 0.5, 0.3668], ["N", 0.5, 0.8333, 0.3668], ["N", 0.5, 0.3333, 0.3668], ["N", 0.6667, 0.6667, 0.3668], ["N", 0.8333, 1.0, 0.3668], ["N", 0.6667, 0.1667, 0.3668], ["N", 0.8333, 0.5, 0.3668], ["N", 0.0, 0.8333, 0.3668], ["N", 1.0, 0.3333, 0.3668], ["H", 0.3333, 1.0, 0.3448], ["H", 0.1667, 0.1667, 0.3448], ["H", 0.3333, 0.5, 0.3448], ["H", 0.5, 0.8333, 0.3448], ["H", 0.6667, 0.6667, 0.3448], ["H", 0.6667, 0.1667, 0.3448], ["H", 0.8333, 0.5, 0.3448], ["H", 0.0, 0.8333, 0.3448], ["H", 1.0, 0.3333, 0.3448], ["Ga", 0.9965, 0.4978, 0.0005], ["Ga", 0.1635, 0.8351, 0.9964], ["Ga", 0.9971, 0.9963, 0.0001], ["Ga", 0.1674, 0.3378, 0.0013], ["Ga", 0.3336, 0.6694, 0.0018], ["Ga", 0.3279, 0.1688, 0.0005], ["Ga", 0.4984, 0.5031, 0.9994], ["Ga", 0.6656, 0.83, 0.0], ["Ga", 0.4946, 0.9953, 0.9996], ["Ga", 0.6622, 0.3293, 0.0026], ["Ga", 0.8285, 0.6581, 0.9997], ["Ga", 0.8327, 0.1645, 0.0018], ["N", 0.1626, 0.6683, 0.0126], ["N", 0.3284, 0.9998, 0.0131], ["N", 0.1616, 0.1667, 0.0135], ["N", 0.3334, 0.5019, 0.0149], ["N", 0.5025, 0.8356, 0.0143], ["N", 0.4967, 0.335, 0.0139], ["N", 0.6667, 0.665, 0.014], ["N", 0.8322, 0.9976, 0.0143], ["N", 0.6634, 0.1614, 0.014], ["N", 0.8307, 0.4953, 0.0147], ["N", 0.9964, 0.8282, 0.0126], ["N", 0.9984, 0.3333, 0.0145], ["Ga", 0.1658, 0.6676, 0.0553], ["Ga", 0.3322, 0.9994, 0.0553], ["Ga", 0.1659, 0.1666, 0.0559], ["Ga", 0.3339, 0.5004, 0.0563], ["Ga", 0.5012, 0.8344, 0.0561], ["Ga", 0.4992, 0.3341, 0.0559], ["Ga", 0.6668, 0.6664, 0.0558], ["Ga", 0.8332, 0.9992, 0.056], ["Ga", 0.6659, 0.1652, 0.0561], ["Ga", 0.8334, 0.5, 0.0564], ["Ga", 1.0, 0.8322, 0.0551], ["Ga", 0.0, 0.3337, 0.0563], ["N", 0.0, 0.5, 0.0697], ["N", 0.1667, 0.8333, 0.0697], ["N", 0.0, 0.0, 0.0697], ["N", 0.1667, 0.3333, 0.0697], ["N", 0.3333, 0.6667, 0.0697], ["N", 0.3333, 0.1667, 0.0697], ["N", 0.5, 0.5, 0.0697], ["N", 0.6667, 0.8333, 0.0697], ["N", 0.5, 0.0, 0.0697], ["N", 0.6667, 0.3333, 0.0697], ["N", 0.8333, 0.6667, 0.0697], ["N", 0.8333, 0.1667, 0.0697], ["Ga", 0.0, 0.5, 0.1119], ["Ga", 0.1667, 0.8333, 0.1119], ["Ga", 0.0, 0.0, 0.1119], ["Ga", 0.1667, 0.3333, 0.1119], ["Ga", 0.3333, 0.6667, 0.1119], ["Ga", 0.3333, 0.1667, 0.1119], ["Ga", 0.5, 0.5, 0.1119], ["Ga", 0.6667, 0.8333, 0.1119], ["Ga", 0.5, 0.0, 0.1119], ["Ga", 0.6667, 0.3333, 0.1119], ["Ga", 0.8333, 0.6667, 0.1119], ["Ga", 0.8333, 0.1667, 0.1119], ["N", 0.1667, 0.6667, 0.1257], ["N", 0.3333, 1.0, 0.1257], ["N", 0.1667, 0.1667, 0.1257], ["N", 0.3333, 0.5, 0.1257], ["N", 0.5, 0.8333, 0.1257], ["N", 0.5, 0.3333, 0.1257], ["N", 0.6667, 0.6667, 0.1257], ["N", 0.8333, 1.0, 0.1257], ["N", 0.6667, 0.1667, 0.1257], ["N", 0.8333, 0.5, 0.1257], ["N", 0.0, 0.8333, 0.1257], ["N", 1.0, 0.3333, 0.1257], ["Ga", 0.1667, 0.6667, 0.1678], ["Ga", 0.3333, 1.0, 0.1678], ["Ga", 0.1667, 0.1667, 0.1678], ["Ga", 0.3333, 0.5, 0.1678], ["Ga", 0.5, 0.8333, 0.1678], ["Ga", 0.5, 0.3333, 0.1678], ["Ga", 0.6667, 0.6667, 0.1678], ["Ga", 0.8333, 1.0, 0.1678], ["Ga", 0.6667, 0.1667, 0.1678], ["Ga", 0.8333, 0.5, 0.1678], ["Ga", 0.0, 0.8333, 0.1678], ["Ga", 1.0, 0.3333, 0.1678], ["N", 0.0, 0.5, 0.1816], ["N", 0.1667, 0.8333, 0.1816], ["N", 0.0, 0.0, 0.1816], ["N", 0.1667, 0.3333, 0.1816], ["N", 0.3333, 0.6667, 0.1816], ["N", 0.3333, 0.1667, 0.1816], ["N", 0.5, 0.5, 0.1816], ["N", 0.6667, 0.8333, 0.1816], ["N", 0.5, 0.0, 0.1816], ["N", 0.6667, 0.3333, 0.1816], ["N", 0.8333, 0.6667, 0.1816], ["N", 0.8333, 0.1667, 0.1816], ["Ga", 0.0, 0.5, 0.2238], ["Ga", 0.1667, 0.8333, 0.2238], ["Ga", 0.0, 0.0, 0.2238], ["Ga", 0.1667, 0.3333, 0.2238], ["Ga", 0.3333, 0.6667, 0.2238], ["Ga", 0.3333, 0.1667, 0.2238], ["Ga", 0.5, 0.5, 0.2238], ["Ga", 0.6667, 0.8333, 0.2238], ["Ga", 0.5, 0.0, 0.2238], ["Ga", 0.6667, 0.3333, 0.2238], ["Ga", 0.8333, 0.6667, 0.2238], ["Ga", 0.8333, 0.1667, 0.2238], ["N", 0.1667, 0.6667, 0.2376], ["N", 0.3333, 1.0, 0.2376], ["N", 0.1667, 0.1667, 0.2376], ["N", 0.3333, 0.5, 0.2376], ["N", 0.5, 0.8333, 0.2376], ["N", 0.5, 0.3333, 0.2376], ["N", 0.6667, 0.6667, 0.2376], ["N", 0.8333, 1.0, 0.2376], ["N", 0.6667, 0.1667, 0.2376], ["N", 0.8333, 0.5, 0.2376], ["N", 0.0, 0.8333, 0.2376], ["N", 1.0, 0.3333, 0.2376], ["H", 0.3333, 1.0, 0.2595], ["H", 0.1667, 0.1667, 0.2595], ["H", 0.3333, 0.5, 0.2595], ["H", 0.5, 0.8333, 0.2595], ["H", 0.6667, 0.6667, 0.2595], ["H", 0.6667, 0.1667, 0.2595], ["H", 0.8333, 0.5, 0.2595], ["H", 0.0, 0.8333, 0.2595], ["H", 1.0, 0.3333, 0.2595], ["Sc", 0.3457, 0.4626, 0.6698], ["O", 0.6232, 0.8663, 0.85], ["Ga", 0.437, 0.7458, 0.8374], ["O", 0.6816, 0.7333, 0.7412], ["Sc", 0.8959, 0.357, 0.8748], ["Ga", 0.8381, 0.4956, 0.6607], ["O", 0.5529, 0.0106, 0.6448], ["O", 0.8581, 0.1714, 0.642], ["O", 0.3277, 0.4034, 0.9117], ["O", 0.5014, 0.5173, 0.6425], ["O", 0.7514, 0.5002, 0.8021], ["O", 0.2165, 0.8461, 0.899], ["O", 0.3378, 0.9781, 0.763], ["Sc", 0.1747, 0.6472, 0.6739], ["O", 0.3261, 0.3114, 0.6976], ["O", 0.1619, 0.0245, 0.6973], ["Ga", 0.0663, 0.909, 0.9321], ["O", 0.5936, 0.1599, 0.7453], ["O", 0.7039, 0.6671, 0.8584], ["Ga", 0.7032, 0.3309, 0.7227], ["O", 0.8937, 0.7878, 0.9146], ["Ga", 0.4891, 0.16, 0.9479], ["O", 0.1191, 0.5746, 0.7639], ["Ga", 0.6092, 0.034, 0.7178], ["O", 0.5994, 0.886, 0.6965], ["Ga", 0.8195, 0.1412, 0.8217], ["O", 0.3468, 0.1619, 0.6428], ["O", 0.006, 0.5296, 0.6444], ["Sc", 0.6032, 0.3305, 0.8839], ["O", 0.35, 0.6903, 0.9632], ["O", 0.864, 0.1612, 0.9619], ["O", 0.0142, 0.3066, 0.9077], ["Sc", 0.9936, 0.587, 0.7304], ["O", 0.8056, 0.0033, 0.9072], ["O", 0.4936, 0.9333, 0.9012], ["O", 0.3873, 0.5668, 0.8534], ["O", 0.1322, 0.0789, 0.9104], ["O", 0.9751, 0.6818, 0.8604], ["O", 0.0046, 0.2396, 0.7521], ["O", 0.7548, 0.197, 0.698], ["O", 0.8633, 0.7988, 0.686], ["O", 0.2127, 0.448, 0.7969], ["O", 0.644, 0.0884, 0.8089], ["Ga", 0.0024, 0.3294, 0.9458], ["Ga", 0.8363, 0.9939, 0.9453], ["O", 0.7874, 0.3794, 0.9082], ["O", 0.2762, 0.2635, 0.8149], ["Ga", 0.1397, 0.7005, 0.8696], ["O", 0.4275, 0.9954, 0.7013], ["O", 0.7945, 0.6214, 0.6423], ["Ga", 0.3001, 0.2288, 0.9223], ["O", 0.3372, 0.1829, 0.9606], ["Sc", 0.7125, 0.3126, 0.8099], ["Ga", 0.1933, 0.4485, 0.8903], ["Ga", 0.8586, 0.8045, 0.7259], ["O", 0.1574, 0.3018, 0.8644], ["Ga", 0.8654, 0.045, 0.7628], ["Sc", 0.6772, 0.6591, 0.9351], ["O", 0.1627, 0.8434, 0.9557], ["Ga", 0.7059, 0.1704, 0.6591], ["O", 0.5617, 0.5811, 0.6942], ["Ga", 0.3786, 0.9633, 0.8759], ["O", 0.9063, 0.3218, 0.8064], ["O", 0.6212, 0.5, 0.9065], ["O", 0.9615, 0.9828, 0.7411], ["O", 0.8221, 0.4975, 0.6992], ["Ga", 0.5011, 0.8269, 0.6622], ["Ga", 0.3397, 0.5332, 0.9429], ["Sc", 0.9911, 0.1163, 0.8813], ["Ga", 0.5119, 0.4111, 0.7104], ["O", 0.1718, 0.3409, 0.6436], ["O", 0.5119, 0.5054, 0.7948], ["Ga", 0.886, 0.7643, 0.8749], ["O", 0.5971, 0.4094, 0.7446], ["O", 0.3345, 0.7371, 0.6401], ["Ga", 0.6475, 0.5554, 0.8243], ["Ga", 0.2535, 0.3981, 0.8328], ["O", 0.6871, 0.9929, 0.7518], ["Ga", 0.4056, 0.2332, 0.8317], ["O", 0.5183, 0.4064, 0.8525], ["O", 0.0943, 0.5161, 0.8676], ["O", 0.6942, 0.8328, 0.9607], ["O", 0.7982, 0.6047, 0.9608], ["O", 0.4255, 0.7663, 0.7989], ["Sc", 0.7057, 0.6024, 0.7689], ["Ga", 0.9525, 0.3049, 0.7153], ["Sc", 0.1378, 0.1576, 0.724], ["O", 0.1315, 0.8249, 0.6487], ["Ga", 0.0428, 0.9011, 0.6693], ["O", 0.1523, 0.7509, 0.7087], ["O", 0.5034, 0.225, 0.801], ["Ga", 0.6298, 0.8893, 0.8907], ["O", 0.7417, 0.7336, 0.8038], ["O", 0.017, 0.1976, 0.6965], ["O", 0.1749, 0.3769, 0.962], ["O", 0.4697, 0.9936, 0.9598], ["O", 0.3587, 0.6401, 0.686], ["O", 0.8717, 0.3761, 0.7436], ["Sc", 0.3658, 0.128, 0.6815], ["Ga", 0.0168, 0.1808, 0.658], ["Sc", 0.438, 0.1876, 0.7615], ["O", 0.7099, 0.3258, 0.6429], ["O", 0.5544, 0.2826, 0.6953], ["O", 0.6454, 0.8028, 0.644], ["O", 0.3707, 0.5378, 0.7493], ["O", 0.2903, 0.2418, 0.7545], ["O", 0.0651, 0.4797, 0.7001], ["Ga", 0.5311, 0.5604, 0.8794], ["O", 0.8947, 0.6828, 0.7464], ["Ga", 0.8015, 0.455, 0.9434], ["O", 0.8669, 0.025, 0.8031], ["Sc", 0.326, 0.8093, 0.9324], ["Sc", 0.5063, 0.7038, 0.7221], ["Ga", 0.7827, 0.8674, 0.8294], ["Sc", 0.5217, 0.9661, 0.7778], ["Ga", 0.0276, 0.3904, 0.7764], ["O", 0.4956, 0.5362, 0.9605], ["O", 0.4489, 0.1958, 0.9123], ["O", 0.9602, 0.4609, 0.9605], ["O", 0.2647, 0.6031, 0.9147], ["Ga", 0.3034, 0.878, 0.729], ["O", 0.0109, 0.0195, 0.6441], ["O", 0.6512, 0.307, 0.9628], ["Ga", 0.3071, 0.6394, 0.7707], ["O", 0.9894, 0.9841, 0.9601], ["O", 0.5684, 0.7106, 0.905], ["O", 0.3171, 0.8054, 0.8514], ["Ga", 0.3434, 0.3988, 0.7773], ["O", 0.7292, 0.3278, 0.8527], ["O", 0.4048, 0.7961, 0.7441], ["O", 0.9208, 0.9348, 0.8579], ["O", 0.4245, 0.128, 0.8597], ["Ga", 0.6835, 0.6745, 0.6632], ["O", 0.865, 0.1688, 0.8594]]}, "definitions": "The barrier for holes is the channel's valence edge less the insulator's, and that for electrons is the insulator's conduction edge less the channel's. By our own rule, the glass's valence edge passes over one filled level for every 20 anions, which in oxides usually puts it 0.2 to 0.7 eV under the highest, and with nitrogen can put it further. Its conduction edge passes over up to as many empty levels that are spread over fewer than ten atoms.", "run_times": ["r²SCAN and HSE06 on the channel's crystal (4 atoms): 11 s on 16 vCPUs (Intel Xeon).", "melt, quench and vibrations of the glass with PET-MAD, 6 runs (115 atoms): 1,073 to 2,518 s each on 4 vCPUs (AMD EPYC, Intel Xeon).", "r²SCAN relaxation of the glass in the DFT code, 6 runs (115 atoms): 68 to 419 s each on 16 vCPUs (AMD EPYC, Intel Xeon).", "levels of the glass in the DFT code, once with HSE06 and twice with dielectric-dependent PBE0, 6 runs (115 atoms): 384 to 700 s each on 16 vCPUs (AMD EPYC, Intel Xeon).", "melt and quench of the insulator on the channel with PET-MAD, 10 runs (302 atoms): 812 to 4,090 s each on 16 vCPUs (AMD EPYC, Intel Xeon).", "r²SCAN relaxation of the stack in the DFT code, 10 runs (392 atoms): 371 to 760 s each on 16 vCPUs (AMD EPYC)."]}